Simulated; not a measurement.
{"formula": "V6Cr5Ga", "space_group": "Immm", "property": "relaxed structure and formation energy", "method": {"name": "r²SCAN", "program": "dft", "known_error": "On magnetic metals in our tests, it missed measured formation enthalpies by 0.08 eV per atom and volumes by 2% on average. Its competing phases and elements may have used any of our builds. Put on one zero, their energies agreed within 0.13 meV per atom in nine of ten, but about one magnetic run in fifty ended in another state."}, "notes": ["A learned potential took the relaxation's first steps, and DFT finished it. No distortion of lower symmetry was looked for, except any that an order of spins or orbitals brings, so the crystal may be unstable against one.", "The hull is built from a list of measured and predicted phases of these elements, in the same method. Most of those were relaxed by a learned potential and then loosely by DFT, which in a few left the potential's cell as it was.", "In our tests the cohesive energies of 22 transition metals missed by 0.4 eV per atom on average, and a compound carries its elements' errors in proportion.", "The states at the Fermi level are averaged over about 0.1 eV.", "A label such as V1 counts that element's sites, in the structure's order.", "The formation energy is relative to bcc V, antiferromagnetic bcc Cr and α-Ga.", "Our list of phases has no other structure of this formula, so none was compared.", "r²SCAN puts the magnetic metals Cr, Fe and Co too low in energy beside many of their compounds, so one that has been made can seem unstable, most of all where that element is among its competing phases. In our tests, the formation energies of CoSb, Co₂P, Zr₂Co, HfCo₂, FeGe, FeSi and Cr₃Si lay about 0.1 to 0.2 eV per atom above measured ones, but those of Pt's alloys with Cr or Fe (CrPt₃, FePt, FePt₃ and Fe₃Pt) lay about as far below.", "r²SCAN can give a metal moments that are too large, or that the real one lacks, and can choose the wrong order."], "values": {"formation_energy_eV_per_atom": -0.032, "energy_above_hull_meV_per_atom": 64, "cohesive_energy_eV_per_atom": 4.06, "band_gap_eV": 0.0, "states_at_fermi_level_per_eV_per_atom": 0.89, "unenhanced_sommerfeld_coefficient_mJ_per_K2_per_mol_of_atoms": 2.1, "density_g_per_cm3": 6.81, "volume_Å3_per_atom": 12.9, "magnetic_order": "ferrimagnetic", "kind_of_order_is_decided_in_this_method": true, "net_moment_μB_per_formula_unit": 0.54, "dimensions_of_bonding": 3, "is_polar": false, "nearest_neighbours_Å": {"V–Cr": 2.5, "V–Ga": 2.61}, "neighbours": {"V1": "6 Cr (2 at 2.50, 2 at 2.53 and 2 at 2.56 Å), 2 Ga at 2.61 Å and 6 V (1 at 2.79, 4 at 2.98 and 1 at 3.17 Å)", "V2": "7 Cr at 2.53 to 2.58 Å, 1 Ga at 2.62 Å and 6 V at 2.88 to 3.04 Å", "Cr1": "8 V (4 at 2.50 and 4 at 2.58 Å), 4 Cr at 2.96 Å and 2 Ga at 2.98 Å", "Cr2": "8 V (4 at 2.53 and 4 at 2.54 Å) and 6 Cr (2 at 2.96 and 4 at 2.98 Å)", "Cr3": "8 V (2 at 2.56, 2 at 2.57 and 4 at 2.58 Å), 2 Ga at 2.89 Å and 4 Cr at 2.98 Å", "Ga": "8 V (4 at 2.61 and 4 at 2.62 Å) and 6 Cr (4 at 2.89 and 2 at 2.98 Å)"}, "lowest_mixture_of_other_formulas": [{"formula": "V7Ga", "space_group": "F4_132", "share_of_atoms": 0.5, "formation_energy_eV_per_atom": -0.147, "structure_is_from": "our own calculations"}, {"formula": "Cr", "share_of_atoms": 0.417}, {"formula": "V3Ga", "space_group": "Fm-3m", "share_of_atoms": 0.083, "formation_energy_eV_per_atom": -0.278, "structure_is_from": "our own calculations"}], "energy_above_that_mixture_meV_per_atom": 64}, "structure": {"cell": {"a": 4.152, "b": 5.955, "c": 12.525}, "sites": [["V", "4g", 0, 0.234, 0], ["V", "8l", 0, 0.2556, 0.3299], ["Cr", "2b", 0, 0.5, 0.5], ["Cr", "4i", 0, 0, 0.1683], ["Cr", "4j", 0.5, 0, 0.3392], ["Ga", "2c", 0.5, 0.5, 0]], "relaxed_in": "r²SCAN", "before_relaxation": {"source": "a calculated one from the Alexandria database", "space_group": "Immm", "cell": {"a": 4.133, "b": 5.882, "c": 12.456}, "sites": [["V", "4g", 0, 0.2353, 0], ["V", "8l", 0, 0.2556, 0.3296], ["Cr", "2b", 0, 0.5, 0.5], ["Cr", "4i", 0, 0, 0.1687], ["Cr", "4j", 0.5, 0, 0.3388], ["Ga", "2c", 0.5, 0.5, 0]]}}, "run_times": {"relaxation_and_ground_state": ["The learned potential PET-OMat, first guess at the structure, which DFT may not use (12 atoms): 12 s on 4 vCPUs (AMD EPYC).", "r²SCAN single point, 5 runs (12 atoms, spin-polarised): from 60 s (64 k-points) to 91 s (240 k-points, light settings) on 4 vCPUs (AMD EPYC), summing to 6.5 min.", "r²SCAN relaxation, 5 runs (12 atoms): from 9 s (243 k-points, 5 steps) to 31 s (240 k-points, spin-polarised, 9 steps) on 16 vCPUs (AMD EPYC), summing to 87 s.", "r²SCAN single point, 50 runs (12 atoms): from 13 s (240 k-points, light settings) to 46 s (240 k-points, spin-polarised, light settings) on 4 vCPUs (AMD EPYC), summing to 25 min.", "r²SCAN single point, 50 runs (spin-polarised): from 9 s to 52 s (both of those: 12 atoms, 240 k-points, light settings) on 16 vCPUs, summing to 16 min.", "r²SCAN single point with band energies (12 atoms, 560 k-points, bands at 249 k-points, spin-polarised): 35 s on 16 vCPUs (AMD EPYC).", "Together these used 6.9 vCPU-hours."]}}